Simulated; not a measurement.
{"formula": "Ag3Te2Se4", "space_group": "C2/m", "property": "optical response and colour of a metal", "method": {"name": "r²SCAN+rVV10", "program": "dft", "known_error": "In our tests on 21 metals, its reflectance near 633 nm missed the measured one by 4 percentage points in the median, but by 19 to 28 in copper, TiN and AuAl₂, and in an earlier test by 38 in VN."}, "notes": ["The spectrum is that of independent particles, without local fields or spin–orbit coupling. The free electrons' damping isn't calculated, but taken as 0.1 eV. The transitions between bands are smeared by 0.1 eV, and their lifetimes, which would smooth peaks and dips, are left out.", "A reflectance is a flat surface's at normal incidence, and the colour is that of its mirror reflection in daylight. They and ε are means over polarisations. The film is free-standing and has that mean ε, and the sunlight is AM1.5G. The sphere is far smaller than the wavelength, and a value for a range is a mean over photon energy.", "r²SCAN+rVV10 puts the filled d bands of Ag too high, so any transitions from them begin too low, in a true metal by some tenths of an eV.", "The lowest plasmon is taken as the first energy at which ε₁ rises through zero with an ε₂ under 2, or under 5 if that zero is sharp. The strongest peak of energy loss can lie far higher. Over 8 eV ε₁ often grazes zero, so the plasmon can be many eV wide, and another zero could have counted. Its energy hasn't been tested against measurement."], "structure": {"cell": {"a": 13.252, "b": 3.704, "c": 10.298, "beta": 117.3}, "sites": [["Ag", "2a", 0, 0, 0], ["Ag", "4i", 0.2098, 0, 0.8419], ["Te", "4i", 0.4171, 0, 0.555], ["Se", "4i", 0.2445, 0, 0.3078], ["Se", "4i", 0.4151, 0, 0.0975]], "relaxed_in": "r²SCAN+rVV10", "starting_structure": "a calculated one from the Alexandria database"}, "values": {"unscreened_plasma_energy_of_free_electrons_eV": 3.29, "least_unscreened_plasma_energy_over_polarisations_eV": 1.36, "polarisation_of_plasmon_and_onset": "in the direction in which the crystal conducts best", "lowest_plasmon_eV": 16.89, "interband_onset_eV": null, "reflectance_percent": {"450 nm": 46, "550 nm": 47, "633 nm": 48, "650 nm": 48}, "permittivity_at_633_nm": {"ε1": 3.7, "ε2": 12}, "interband_ε2": {"0.5 eV": 30, "0.75 eV": 29, "1 eV": 17, "1.25 eV": 14, "1.5 eV": 12, "2 eV": 12, "3 eV": 10, "5 eV": 5.9}, "colour_CIELAB": {"L*": 74, "a*": 0, "b*": 1, "C*": 1}, "sunlight_absorbed_by_an_opaque_piece_percent": 47, "daylight_through_a_10_nm_film_percent": 36, "width_of_hyperbolic_range_eV": 0.46, "absorption_of_a_small_sphere_in_water_um2_per_um3": {"400 to 700 nm": 26, "700 to 1350 nm": 6.4}, "mean_interband_ε2_from_800_to_2500_nm": 20}, "ground_state": {"method": "r²SCAN+rVV10", "program": "dft", "energy_above_hull_meV_per_atom": 61, "magnetic_order": "none"}, "notes_on_the_results": {"notes": ["The free electrons' plasma energy is 3.29 eV (5.0 along b, 2.4 at 16° from a and 1.4 at 43° from c). The plasmon is given for light polarised in the direction in which the crystal conducts best. That polarisation's ε₁ first rises through zero at 3.36 eV, but with an ε₂ of 2.4 that is too damped to count as a plasmon. With such a loss a zero counts only if its width is under a fifth of its energy, and this one's width is 1.23 eV. The lowest zero that is sharp, or has little loss, is the plasmon at 16.89 eV.", "Up to 8 eV, the mean ε₂ of the transitions between bands has a local peak of 6.2 at 5.9 eV. For light polarised in the direction in which the crystal conducts best, the ε₂ of the transitions between bands is already over 1 at 0.3 eV, the lowest energy that is looked at, so no onset is given. A clear window, in which it stays under 1 just above the plasmon, is looked for only where the plasmon lies under 5 eV.", "At 633 nm, by axis, ε is −3.7 + 5.9i along b, 1.2 + 19i at 9° from a and 14 + 11i nearly perpendicular to the ab plane. Depending on the polarisation, the reflectance runs from 40 to 52%, a contrast of 12 points.", "Between 0.5 and 5 eV, a small sphere of it in water absorbs with its most prominent peak at 3.23 eV, where its cross-section for each volume is 43 μm² per μm³ and ε is −1.7 + 5.4i for the polarisation that absorbs most. The sphere's plasmon needs ε₁ near −3.5 and a small ε₂.", "From 0.89 eV to 1.35 eV the crystal is hyperbolic: ε₁ is negative for one polarisation and positive for another, and in both larger in size than ε₂. The loss matters least at 1.12 eV, where ε is −24 + 12i along b and 17 + 8.8i at 41° from a. Its lower end is set by the positive ε₁, and just beyond it ε is 11 + 11i nearly perpendicular to the bc plane. Its upper end is set by the positive ε₁, and just beyond it ε is 15 + 15i at 47° from a. The next widest such range is from 1.57 to 1.80 eV."]}, "run_times": {"this_property": ["r²SCAN+rVV10 single point with independent-particle optics (9 atoms, 288 k-points, 141 bands, k·p interpolation between the k-points): 53 s on 16 vCPUs (AMD EPYC)."]}}